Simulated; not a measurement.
{"formula": "Bi5Fe2O12", "space_group": "C2/m", "property": "magnetic ground state among collinear orders", "method": {"name": "r²SCAN", "program": "dft", "known_error": "On oxides and halides that come out as metals without a U in our tests, it told rightly whether a magnet has a net moment or is an antiferromagnet in 25 of 44, and gave moments to 32 of 38 that have no magnetic order. Its competing phases and elements may have used one too. Put on one zero, their energies agreed within 0.13 meV per atom in nine of ten, but about one magnetic run in fifty ended in another state."}, "notes": ["The moments are spins alone, and a site's is that within a sphere whose radius is about 0.4 of its atom's shortest bond.", "A label such as O4 counts that element's sites, in the structure's order.", "The values with spin–orbit coupling rest on a further run, with no atom moved and the spins started along c. All the others leave it out.", "Without a U, r²SCAN can turn an insulating oxide or halide with moments into a metal.", "r²SCAN can give a metal moments that are too large, or that the real one lacks, and can choose the wrong order."], "caution": "Some of these results are doubtful; see the notes after them.", "structure": {"cell": {"a": 12.41, "b": 6.103, "c": 7.129, "beta": 105.57}, "sites": [["Bi", "2a", 0, 0, 0], ["Bi", "4i", 0.3127, 0, 0.6608], ["Bi", "4i", 0.3232, 0, 0.1478], ["Fe", "4h", 0, 0.2343, 0.5], ["O", "4i", 0.0004, 0, 0.3096], ["O", "4i", 0.4989, 0, 0.6838], ["O", "8j", 0.1308, 0.2385, 0.0586], ["O", "8j", 0.1569, 0.2665, 0.5754]], "relaxed_in": "r²SCAN", "starting_structure": "a calculated one from the Alexandria database"}, "values": {"magnetic_order": "antiferromagnetic", "kind_of_order_is_decided_in_this_method": true, "net_moment_μB_per_formula_unit": 0.0, "site_moments_μB": {"Fe": [3.42, -3.42], "O4": [0.05, -0.05]}, "with_spin_orbit": {"sizes_of_spin_moments_μB": {"Fe": 3.41}}, "without_it_on_the_same_k_points": {"sizes_of_spin_moments_μB": {"Fe": 3.42}}, "list_of_orders": [{"order": "the ground state's order (spins opposed in all of the Fe–Fe pairs at 2.86 Å, all at 3.24 Å, none at 6.21 Å and all at 7.14 Å)", "energy_meV_per_magnetic_atom": -12.6}, {"order": "spins opposed in all of the Fe–Fe pairs at 2.86 Å, none at 3.24 Å, half at 6.21 Å and all at 7.14 Å", "energy_meV_per_magnetic_atom": -12.4}, {"order": "spins opposed in all of the Fe–Fe pairs at 2.86 Å, none at 3.24 Å, half at 6.21 Å and none at 7.14 Å", "energy_meV_per_magnetic_atom": -11.7}, {"order": "spins opposed in all of the Fe–Fe pairs at 2.86 Å, all at 3.24 Å, none at 6.21 Å and none at 7.14 Å", "energy_meV_per_magnetic_atom": -11.2}, {"order": "parallel spins", "energy_meV_per_magnetic_atom": 0}]}, "ground_state": {"method": "r²SCAN", "program": "dft", "energy_above_hull_meV_per_atom": 43}, "notes_on_the_results": {"notes": ["By their coarse meshes of k-points, the list's energies can be several meV off.", "Spins are opposed in all of the Fe–Fe pairs at 2.86 Å and in all at 3.24 Å.", "This is the lowest state found from 13 collinear starts. The list's distances and energies, per Fe, are from rougher runs with fewer k-points, on the structure relaxed from parallel spins. With the two compared states relaxed and with the full k-points, this state lies 14.5 meV per Fe below parallel spins. The list leaves out further states, from −8.2 up."]}}